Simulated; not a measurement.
{"formula": "C11H11N5O5", "space_group": "P-1", "property": "effective masses", "method": {"name": "r²SCAN+rVV10 without spin–orbit coupling or phonons, as the bare bands' conductivity masses, averaged over each edge's carriers at 300 K", "program": "The DFT code and BoltzTraP2 26.3.1"}, "notes": ["A carrier's mass is the harmonic mean over directions.", "The distance to the next band is the least at one k-point, among the states within 0.1 eV of the edge.", "A density-of-states mass gives the effective density of states at 300 K, and can lie under the conductivity mass where a band isn't parabolic.", "Values are capped at 50 mₑ. A heavier mass is only rough, and the interpolation's noise can make it far too light.", "Coordinates of k are in the reciprocal axes of the conventional cell."], "caution": "The crystal's structure or ground state is in some doubt; see the notes after the results.", "structure": {"cell": {"a": 7.151, "b": 9.442, "c": 10.103, "alpha": 102.59, "beta": 107.26, "gamma": 109.25}, "sites": [["C", "2i", 0.004, 0.1505, 0.3131], ["C", "2i", 0.1003, 0.4252, 0.1121], ["C", "2i", 0.116, 0.1596, 0.4565], ["C", "2i", 0.1577, 0.3484, 0.0084], ["C", "2i", 0.2, 0.0399, 0.221], ["C", "2i", 0.2496, 0.5004, 0.2578], ["C", "2i", 0.2727, 0.1003, 0.4789], ["C", "2i", 0.3588, 0.343, 0.0519], ["C", "2i", 0.4209, 0.2592, 0.9409], ["C", "2i", 0.4502, 0.4961, 0.3044], ["C", "2i", 0.4968, 0.5847, 0.8], ["H", "2i", 0.0575, 0.5743, 0.9182], ["H", "2i", 0.0476, 0.2928, 0.8931], ["H", "2i", 0.0797, 0.2086, 0.5477], ["H", "2i", 0.1512, 0.9658, 0.0055], ["H", "2i", 0.1997, 0.7586, 0.6348], ["H", "2i", 0.2355, 0.806, 0.8194], ["H", "2i", 0.3394, 0.1672, 0.7268], ["H", "2i", 0.3453, 0.9248, 0.1193], ["H", "2i", 0.34, 0.5874, 0.7676], ["H", "2i", 0.4228, 0.9936, 0.3712], ["H", "2i", 0.4368, 0.4423, 0.5815], ["O", "2i", 0.0274, 0.6081, 0.3199], ["O", "2i", 0.2905, 0.2198, 0.804], ["O", "2i", 0.3133, 0.6391, 0.4971], ["O", "2i", 0.3883, 0.0987, 0.6016], ["O", "2i", 0.4182, 0.7682, 0.0219], ["N", "2i", 0.047, 0.0924, 0.1964], ["N", "2i", 0.1537, 0.7984, 0.7156], ["N", "2i", 0.1925, 0.588, 0.3652], ["N", "2i", 0.2552, 0.9888, 0.1108], ["N", "2i", 0.3067, 0.0374, 0.3559]], "relaxed_in": "r²SCAN+rVV10", "starting_structure": "a measured one from the Crystallography Open Database"}, "values": {"electron_mass_mₑ": 5.1, "electron_masses_by_direction_mₑ": {"at 17° from c": 2.1, "at 31° from the normal to the bc plane": 11, "at 2° from the normal to the ac plane": "over 50"}, "electron_density_of_states_mass_mₑ": 8.1, "effective_density_of_conduction_states_at_300_K_per_cm3": 5.7e+20, "conduction_bottom_at": "near k = (0.22, −0.03, 0.1)", "distance_to_the_next_conduction_band_eV": 0.04, "hole_mass_mₑ": 11, "hole_masses_by_direction_mₑ": {"at 2° from a": 5.0, "at 7° from the normal to the ab plane": 19, "at 14° from the normal to the ac plane": "over 50"}, "hole_density_of_states_mass_mₑ": 8.7, "effective_density_of_valence_states_at_300_K_per_cm3": 6.4e+20, "valence_top_at": "zone-boundary point k = (0.5, 0, 0)", "distance_to_the_next_valence_band_eV": 0.25}, "ground_state": {"method": "r²SCAN+rVV10", "program": "dft", "energy_above_hull_meV_per_atom": 237, "magnetic_order": "none"}, "notes_on_the_results": {"notes": ["Electrons, whose edge lies at a point near k = (0.22, −0.03, 0.1): 2.08 mₑ at 17° from c, 11.0 at 31° from the normal to the bc plane and 58 at 2° from the normal to the ac plane, with a harmonic mean of 5.09. Their density-of-states mass, with all bands and valleys, is 8.06 mₑ. At the edge's own wavevector, the next band lies 0.31 eV higher. Among the states within 0.1 eV of the edge, that vertical distance falls to about 0.04 eV.", "Holes, whose edge lies at the zone-boundary point k = (0.5, 0, 0): 5.04 mₑ at 2° from a, 19.2 at 7° from the normal to the ab plane and 81 at 14° from the normal to the ac plane, with a harmonic mean of 11.4. Their density-of-states mass, with all bands and valleys, is 8.68 mₑ. At the edge's own wavevector, the next band lies 0.38 eV lower. Among the states within 0.1 eV of the edge, that vertical distance falls to about 0.25 eV.", "The remaining notes are on the crystal's structure and ground state.", "Its volume ends 8% smaller than in the measured structure from which it began. The calculation leaves out thermal and zero-point expansion.", "In our tests on crystals of molecules, so narrow a gap in r²SCAN+rVV10 was typically 25 to 40% narrower than HSE06's, which may itself be too narrow."], "on_the_method": {"known_error": "We have no test on crystals of molecules or on bands as narrow as its electrons' and holes', whose masses depend strongly on the functional, and whose real carriers often hop as small polarons."}}, "run_times": {"this_property": ["r²SCAN+rVV10 single point with band energies, 6 runs (64 atoms, 24 k-points): from 18 s (bands at 1 k-point) to 79 s (bands at 320 k-points) on 16 vCPUs, summing to 4.6 min.", "BoltzTraP2, band interpolation and Boltzmann transport (64 atoms, 4 bands, 482 irreducible k-points): 5 s on 4 vCPUs (Intel Xeon).", "Together these used 74 vCPU-minutes."]}}